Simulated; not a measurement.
{"step": "Ru(CH3)* → Ru* + CH3*", "face": "Ru(0001)", "about": "Part of a network of reactions for the thermal atomic layer deposition of Ru on itself. The slab was cut from the crystal at rev-vdW-DF2's lattice (a = 2.711, c = 4.276 Å), and is 6.4 Å thick, with its lowest 50% of atoms held. In rev-vdW-DF2's tests of this slab with Cl, CO and an adatom, a finer k-mesh than the energies' moved an energy of adsorption by up to 0.01 eV (0.5%), a wider cell (where the site was the same) by 0.01 eV (0.6%), and more held layers by 0.07 eV (3.3%), where the percentages are of those energies' mean size.", "method": "Plane-wave PAW DFT in our DFT code. rev-vdW-DF2 made the structures and vibrations, from starts that learned potentials proposed, and r²SCAN+rVV10, optB88-vdW and RPBE are single points on those structures. optB88-vdW is close kin to rev-vdW-DF2, so their agreement shows little, and RPBE has no dispersion, so it binds large fragments too weakly. A star marks what is adsorbed. Each fragment is alone in its cell on a clean face, where a film that grows is crowded and rough. Energies are electronic, with no zero-point energy unless they say so. The slab is Ru64, with its lowest 32 atoms held, in a cell of 1.02 nm² by 22.5 Å, with a dipole correction. Its k-mesh is 2×2 shifted for structures and 3×3 shifted for energies, which are extrapolated from a Gaussian smearing of 0.2 eV. Each energy had a search for lower electronic states. rev-vdW-DF2's also tested for a magnet, and the other methods have spin only where it found one. Wavenumbers are with the slab held still, so by the reduced mass the stretch of a bond to one of its atoms is too low, by up to about half where that atom is much the lighter. Reactants and products are each at their lowest found, and apart, from runs that aren't among those timed here. Atoms count as bonded within 1.22 times the sum of their covalent radii plus 0.1 Å, and hollows of different stacking aren't told apart.", "search": "The learned potential PET-MAD began 18 scans and 40 guesses with the bonds half made, and refined the lowest, which it also tried at 24 other places. Another learned potential climbed from 32 copies of the lowest tops. DFT tried 3 of the lowest paths, and a lower one may exist. Moves between sites and conformers are taken to be faster than the step. One calculator jumped between all these structures, which is the likely cause of any warning on its trajectory's energy.", "known_errors": ["Against 15 barriers of small molecules on Ru, Rh, Ir and NiAl, derived from measurements (three are those of functionals that match molecular beams, one of them RPBE), the mean absolute error was 0.41 eV (46% of the mean size) in rev-vdW-DF2, 0.50 (55%) in r²SCAN+rVV10, 0.35 (39%) in optB88-vdW and 0.16 (18%) in RPBE. On average rev-vdW-DF2 put the 7 from the gas 0.56 eV (77%) too low, the 5 splittings on the surface 0.29 eV (31%) too low and the 3 recombinations 0.28 eV (22%) too high. In rev-vdW-DF2, 29 differences between them of over 0.2 eV (0.87 on average) were 58% off, and 86% had the right sign. So rev-vdW-DF2 missed our pass mark (0.2 eV and 25%, with differences under 50% off and 85% right in sign). RPBE met it. Trends between faces are barely tested. No measured case had a halogen, a precursor or a large ligand, or was on Mo or a silicide.", "In all 26 whole reactions that were checked against tabulated enthalpies (of metal halides, carbonyls and RuO₄), all four methods put the way from the gaseous precursor to the film too far uphill, by a mean 1.6 to 1.9 eV a molecule (47% to 57% of the mean size). Their spread doesn't show this error, and how it's shared among the steps is unknown.", "A random 162 steps were searched again on PET-MAD alone, about three times as hard and from another seed. In rev-vdW-DF2 its top was over 0.1 eV lower (about 14% of a typical barrier) in 24, and that much higher in 11. Only 10 of the lower ones were converged saddles that lead to the products, and those were at most 0.5 eV lower.", "As a test of the program alone, VASP made r²SCAN+rVV10 single points on the same structures for 1099 steps of smaller fragments without spin. Its barriers differed from our DFT code's by a mean 0.004 eV (0.6% of their mean size), and by at most 0.03."], "outcome": "The top is a saddle that was converged on DFT's forces, with a negative curvature along its mode. DFT relaxations from its two sides gave the structures before and after it. Those could stop at 0.05 eV/Å, so either may be a shelf and no true minimum.", "top_above_the_reactants_eV": {"rev-vdW-DF2": 0.56, "r²SCAN+rVV10": 0.54, "optB88-vdW": 0.61, "RPBE": 0.86, "range": "0.32 eV, 50% of their mean size (0.07 eV without RPBE)"}, "reaction_energy_eV": {"rev-vdW-DF2": -0.09, "r²SCAN+rVV10": -0.13, "optB88-vdW": 0.01, "RPBE": 0.27, "range": "0.40 eV, 320% of their mean size (0.14 eV without RPBE)", "signs": "differ, but only by RPBE's"}, "rates": {"about": "By transition-state theory, at kT/h over the highest in free energy of the top and the two sides, with no tunnelling, diffusion or count of equivalent paths. Where two fragments meet, a constant is per site, and is to be multiplied by both coverages. The adsorbate's atoms vibrate harmonically on a rigid slab, with imaginary modes and those under 50 cm⁻¹ raised to that, which understates the entropy of what is loosely bound.", "°C": [200, 300, 400], "forward": {"rev-vdW-DF2_zero_point_change_to_the_top_eV": -0.03, "rev-vdW-DF2_prefactor_over_the_top_at_300_°C_per_s": "9.7e+11", "log10_rate_constant_per_s": {"rev-vdW-DF2": [6.4, 7.3, 8.0], "r²SCAN+rVV10": [6.6, 7.5, 8.2], "optB88-vdW": [5.8, 6.9, 7.6], "RPBE": [3.1, 4.6, 5.7], "range": [3.5, 2.9, 2.5], "range_without_RPBE": [0.8, 0.6, 0.6]}}, "backward": {"rev-vdW-DF2_zero_point_change_to_the_top_eV": 0.0, "rev-vdW-DF2_prefactor_over_the_top_at_300_°C_per_s": "2.1e+13", "log10_rate_constant_per_s": {"rev-vdW-DF2": [6.4, 7.6, 8.5], "r²SCAN+rVV10": [6.2, 7.5, 8.4], "optB88-vdW": [7.0, 8.1, 8.9], "RPBE": [7.0, 8.2, 9.0], "range": [0.8, 0.7, 0.6], "range_without_RPBE": [0.8, 0.6, 0.5]}}}, "in_rev-vdW-DF2": {"apart": {"Ru(CH3)*": "Ru to 3 Ru", "Ru*": "Ru to 3 Ru", "CH3*": "C to 3 Ru"}, "along_the_path": {"before": {"eV_against_the_top_on_the_structures_mesh": -0.55, "parting_Ru1–C2_Å": 2.05, "bonded": "Ru to 3 Ru"}, "top": {"eV_against_the_top_on_the_structures_mesh": 0.0, "parting_Ru1–C2_Å": 2.67, "bonded": "Ru to 3 Ru; C to 1 Ru"}, "after": {"eV_against_the_top_on_the_structures_mesh": -0.23, "parting_Ru1–C2_Å": 3.42, "bonded": "Ru to 3 Ru; C to 3 Ru"}}, "at_the_top": {"bonds_to_the_slab_Å": {"Ru1–Ru(s)": [2.36, 2.36, 2.46], "C2–Ru(s)": [2.15]}, "own_bonds_Å": {"C2–H3": 1.11, "C2–H4": 1.11, "C2–H5": 1.13}, "bader_charge_e": -0.25, "bader_charges_e": {"Ru1": 0.03, "C2": -0.27, "H3": 0.01, "H4": 0.02, "H5": -0.03}, "work_function_eV": {"clean": 5.3, "with_it": 4.66}, "d_band_centre_of_the_bonded_atoms_when_clean_eV": -1.46, "largest_move_of_a_slab_atom_Å": 0.17, "wavenumbers_cm-1": "147i 50 110 111 206 243 409 588 650 1206 1315 1325 2609 2785 2887", "structure_Å": "Ru1 0.00 0.00 1.75; C2 2.26 -1.38 2.07; H3 2.39 -2.48 2.25; H4 3.20 -0.88 2.35; H5 1.53 -1.09 2.88; Ru(s) -1.37 -0.90 0.06; Ru(s) 1.58 -0.90 0.09; Ru(s) 0.10 1.65 0.06"}}, "run_times": ["a search for a fragment's poses with the learned potential PET-MAD (69 atoms): 164 s on 16 vCPUs (AMD EPYC).", "a search for a step's saddles with the learned potential PET-MAD (69 atoms): 1,007 s on 16 vCPUs (Intel Xeon).", "rev-vdW-DF2 search for a saddle and its ends in our DFT code, with the learned potential PET-MAD choosing the steps (69 atoms): 818 s on 16 vCPUs (AMD EPYC).", "rev-vdW-DF2 relaxation of a slab in our DFT code (64 atoms): 29 s on 16 vCPUs (AMD EPYC).", "rev-vdW-DF2 single point on a slab in our DFT code, with a search for lower electronic states, 3 runs (64 to 69 atoms): 16 to 629 s each on 16 vCPUs (AMD EPYC, Intel Xeon).", "r²SCAN+rVV10 single point on a slab in our DFT code, with a search for lower electronic states, 2 runs (64 to 69 atoms): 121 to 130 s each on 16 vCPUs (AMD EPYC).", "optB88-vdW single point on a slab in our DFT code, with a search for lower electronic states, 2 runs (64 to 69 atoms): 32 to 44 s each on 16 vCPUs (AMD EPYC).", "RPBE single point on a slab in our DFT code, with a search for lower electronic states, 2 runs (64 to 69 atoms): 24 to 35 s each on 16 vCPUs (AMD EPYC).", "searches for saddles and their ends with a learned potential, and not DFT (69 atoms): 19 s on one shared H100.", "rev-vdW-DF2 force constants of an adsorbate by finite differences in our DFT code (69 atoms): 847 s on 16 vCPUs (Intel Xeon)."]}